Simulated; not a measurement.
{"formula": "BiAuS2", "space_group": "P1", "property": "refractive index and optical absorption", "method": {"name": "r²SCAN with spin–orbit coupling, by independent particles, with the shift that would give HSE06's gap without the coupling, and without excitons, local fields or phonons", "program": "dft", "known_error": "In our tests it missed 15 measured gaps of compounds of Tl, Pb or Bi by 0.4 eV on average, mostly too low, and eight refractive indices were 4% too high."}, "notes": ["Each transition is smeared by 0.1 eV, which limits how well an onset is placed.", "The remaining notes are on the crystal's structure and ground state.", "Without spin–orbit coupling, the gap in r²SCAN+rVV10 of a compound of Pb, Bi or Po can be far wider than the real one, as it is in PbTe and Bi₂Te₃.", "With spin–orbit coupling a gap in r²SCAN+rVV10 is usually too narrow, so it needn't be nearer the real one than the gap without."], "caution": "The crystal's structure or ground state is in some doubt; see the notes after the results.", "structure": {"cell": {"a": 3.979, "b": 7.441, "c": 8.081, "alpha": 68.13, "beta": 76.21, "gamma": 81.8}, "sites": [["Bi", "1a", 0, 0, 0], ["Bi", "1a", 0.1953, 0.2134, 0.5029], ["Au", "1a", 0.355, 0.5788, 0.7405], ["Au", "1a", 0.6776, 0.5006, 0.1768], ["S", "1a", 0.0301, 0.8614, 0.727], ["S", "1a", 0.464, 0.7897, 0.208], ["S", "1a", 0.5652, 0.2731, 0.7488], ["S", "1a", 0.8242, 0.1712, 0.2737]], "relaxed_in": "r²SCAN+rVV10", "starting_structure": "a calculated one from the Alexandria database"}, "values": {"refractive_index_at_long_wavelengths": 3.3, "electronic_permittivity": 10.9, "refractive_index_at_589_nm": 3.94, "refractive_index_at_589_nm_by_polarisation": {"at 8° from c": 3.79, "nearly perpendicular to the ac plane": 3.89, "nearly perpendicular to the bc plane": 4.15}, "birefringence_at_long_wavelengths": 0.157, "birefringence_at_589_nm": 0.362, "abbe_number": null, "onset_of_direct_absorption_at_1_per_μm_eV": 1.4, "onset_above_band_gap_eV": 0.44, "onset_of_direct_absorption_at_10_per_μm_eV": 1.78, "direct_absorption_at_589_nm_per_μm": 25, "efficiency_of_an_ideal_solar_cell_0.5_μm_thick_by_direct_absorption_percent": 19.9}, "ground_state": {"method": "r²SCAN+rVV10", "program": "dft", "energy_above_hull_meV_per_atom": 118, "magnetic_order": "none"}, "notes_on_the_results": {"notes": ["Every transition is moved up by 0.37 eV, which without the coupling would make the least direct gap 1.92 eV, as in HSE06. The coupling narrows r²SCAN's least direct gap by 0.57 eV, to 0.98 eV, which the shift makes 1.35 eV. It narrows r²SCAN's band gap by 0.48 eV, and the same change turns the 1.44 eV in HSE06 into 0.96 eV.", "Some polarisation reaches 1 per μm at 1.36 eV, and at 1.51 eV all of them do, a spread of 0.15 eV. The first polarisation lies at 14° from c and the last at 25° from b, 81° apart.", "Up to 8 eV, the mean ε₂, smoothed by 0.1 eV, has a peak of 11 at 3.5 eV.", "Light of 589 nm lies above the direct gap, so the index there is the real part of a complex one, which we haven't tested and which can change fast with the wavelength. The mean index doesn't rise from 656 nm to 486, where it is 4.18 and 3.68, so it has no Abbe number.", "Sunlight (AM1.5G) offers 50.4 mA/cm² above the band gap of 0.96 eV, of which a film 500 nm thick on a mirror, with no reflection at its front, absorbs 32.7 by direct transitions. With only the radiative loss of a perfect absorber with that gap, a film's efficiency would be 19.9%. With so indirect a gap a real film also absorbs with a phonon's help, as silicon does, and could be far more efficient.", "Without the coupling, by the same functional and shift, absorption would reach 1 per μm at 1.92 eV, which is 0.48 eV above its band gap of 1.44 eV; the spread between polarisations would be 0.14 eV; at 589 nm the absorption would be 3.2 per μm and the index 3.84; a film's efficiency would be 16.4%.", "The remaining notes are on the crystal's structure and ground state.", "Another structure of this formula, one built by analogy with a form of AgBiS₂, in space group P3_221, lies 63 meV per atom below the crystal."]}, "run_times": {"this_property": ["r²SCAN single point (8 atoms, 48 k-points): 15 s on 4 vCPUs (Intel Xeon).", "r²SCAN single point (8 atoms, 192 k-points): 11 s on 16 vCPUs (Intel Xeon).", "r²SCAN single point with band energies (8 atoms, 48 k-points, bands at 185 k-points): 16 s on 16 vCPUs (Intel Xeon).", "r²SCAN single point with band energies, 3 runs (8 atoms, 48 k-points): from 20 s (bands at 15 k-points) to 68 s (bands at 88 k-points) on 4 vCPUs (Intel Xeon), summing to 2.0 min.", "HSE06 single point with band energies (8 atoms, 72 k-points, bands at 9 k-points): 42 s on 16 vCPUs (Intel Xeon).", "r²SCAN+SOC single point with band energies (8 atoms, 48 k-points, with a search for the band edges over many further k-points): 20 s on 16 vCPUs (Intel Xeon).", "r²SCAN+SOC single point with independent-particle optics (8 atoms, 128 k-points, 1,024-point k-mesh for the optics, 172 bands): 6.4 min on 16 vCPUs (Intel Xeon).", "r²SCAN single point with independent-particle optics (8 atoms, 128 k-points, 1,024-point k-mesh for the optics, 86 bands): 1.7 min on 16 vCPUs (Intel Xeon).", "r²SCAN single point with independent-particle optics (8 atoms, 84 k-points, 86 bands, k·p interpolation between the k-points): 2.8 min on 4 vCPUs (Intel Xeon).", "Together these used 2.9 vCPU-hours."]}}